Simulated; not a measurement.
{"formula": "DyCu4Au", "space_group": "F-43m", "property": "surface energy and work function", "of": {"face": "(1 1 1)", "terminations": ["Au, with Cu at 0.50 Å beneath it as cut", "3 Cu, with Dy at 1.53 Å beneath it as cut"]}, "method": {"name": "r²SCAN on a slab", "program": "our DFT code", "known_error": "In our r²SCAN tests, work functions were 0.2 eV too low on average and up to 0.7 (37 faces of 16 crystals), and five elements' mean surface energies within 21% of measurement; compounds' are untested."}, "notes": ["The surface stress is rough: in our test on one face of a metal, it went from 0.8 to 1.9 N/m with the mesh and the thickness.", "The cut breaks 27.9 Cu–Au (2.92 Å), 13.9 Cu–Cu (2.47 Å), 13.9 Dy–Cu (2.92 Å) and 4.6 Dy–Au (3.05 Å) bonds per nm², for the two new faces together.", "The slab's two sides differ, so its energy and stress are their means, and any pair of numbers is in the order of the terminations.", "The slab is bare and stoichiometric. A learned potential (PET-OMat) chose its cut and starting positions, from which r²SCAN relaxed it, with its middle held. A reconstruction may have been missed, and no other thickness was tried.", "The values leave out spin–orbit coupling.", "The remaining notes are on the crystal's structure and ground state.", "Dy is calculated as trivalent, with its 4f electrons held in the core, so their moment and levels are left out. Its PAW file is pslibrary's, regenerated with an added f projector that was set by agreement with VASP.", "The ground state's values with spin–orbit coupling are our DFT code's without it, plus the changes that VASP finds in r²SCAN, since our DFT code can't add it with our PAW files that hold 4f electrons in the core."], "values": {"mean_surface_energy_J_per_m2": 1.53, "work_function_eV": [4.55, 4.73], "mean_tensile_surface_stress_averaged_over_directions_N_per_m": 0.8, "outer_atoms_move_out_from_slab_middle_A": [{"Au": -0.24}, {"Cu": -0.03}]}, "structure": {"cell": {"a": 7.049}, "sites": [["Dy", "4a", 0, 0, 0], ["Cu", "16e", 0.6241, 0.6241, 0.6241], ["Au", "4c", 0.25, 0.25, 0.25]], "relaxed_in": "r²SCAN", "starting_structure": "a calculated one from the Open Quantum Materials Database", "slab": {"atoms": 24, "thickness_A": 16.3, "surface_cell": {"a": 4.98, "b": 4.98, "gamma": 120.0}}}, "ground_state": {"method": "r²SCAN", "program": "our DFT code", "energy_above_hull_meV_per_atom": 0, "magnetic_order_without_4f_moments": "none"}, "notes_on_the_results": {"notes": ["Another cut of this face gives 1.53 J/m², as the mean of its two sides."]}, "run_times": {"this_property": ["The learned potential PET-OMat, first guess at the structure, which DFT may not use (6 atoms): 11 s on 4 vCPUs (Intel Xeon).", "The learned potential PET-OMat, screening and relaxations of candidate slabs, 3 runs (at most 112 atoms): from 38 s (1 face) to 2.9 min (7 faces) on 16 vCPUs (AMD EPYC), summing to 4.5 min.", "Our DFT code, r²SCAN relaxation in a fixed cell, 7 runs (cell with vacuum): from 18 s (24 atoms, 64 k-points, 4 steps) to 96 s (48 atoms, 32 k-points, 4 steps) on 16 vCPUs (AMD EPYC), summing to 5.8 min.", "Our DFT code, r²SCAN single point, 9 runs: from 24 s (24 atoms, 121 k-points, cell with vacuum) to 90 s (48 atoms, 66 k-points, cell with vacuum) on 16 vCPUs, summing to 8.1 min.", "Our DFT code, r²SCAN single point, 3 runs (6 atoms): from 64 s (1,936 k-points) to 3.4 min (2,288 k-points) on 4 vCPUs (AMD EPYC), summing to 6.4 min.", "Together these used 5.3 vCPU-hours.", "These runs were for 7 cuts of its faces together."]}}